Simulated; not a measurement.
{"formula": "Cu2CoSnS4", "space_group": "I-42m", "property": "barrier to an ion's migration", "of": {"ion": "Cu", "charge": 1, "mechanism": "vacancy", "path": "the easiest that leads in all three directions"}, "method": {"name": "r²SCAN in a supercell, on paths from nudged elastic bands in the learned potential PET-OMat", "program": "The DFT code, with UPET 0.3.1 and ASE 3.30 for the paths", "known_error": ""}, "notes": ["The barrier is the least energy, above the lowest form of one isolated vacancy, at which the hops that were found join into one network in three directions. The energy to make the vacancy, its binding to other defects, and zero-point motion are left out.", "The supercell has 64 atoms and repeats every 10.8 Å, with the crystal's lattice held. The vacancy is made by removing Cu⁺, against a uniform background charge, so no polaron goes with it.", "The potential's own figures and the size corrections come from structures that the learned potential PET-OMat relaxed and DFT didn't. The potential was trained on PBE, and has no notion of charge.", "Each energy has its own size correction, for the strain between the defect and its periodic copies, which the potential finds in a cell of 320 atoms.", "The search follows a limited number of forms and hops, and can miss a lower path.", "Fixed settings of the search for hops, unless a run says otherwise: BFGS relaxes the defect's forms to 0.015 eV/Å or for 150 steps, whichever comes first. Each hop is first relaxed halfway along, in up to 5 of the roomiest ways past the atoms in between. Only hops that may bear on a barrier, and a few more, get a band, by one of those ways. Another way gets one only if its middle lies below that band's top, so a lower way can be missed. A band starts with 5 to 9 images between its ends, and has springs of 1 eV/Å² and the improved tangent. FIRE moves it to 0.3 eV/Å or for 25 steps, and then, with its top image climbing and looser limits for the others, to 0.04 eV/Å or for 80 steps. A band that passes a resting place is split there. A top image that hasn't settled is then moved on its own, by BFGS. A hop is given up if its ends relax to other places, if over 0.12 eV/Å is left on its top image, or if an atom jumps over 2.2 Å between images. In a larger cell BFGS relaxes each form and saddle to 0.01 eV/Å or for 110 steps, with a saddle kept from moving along its unstable mode, or along its band if none is found. It counts as lost there if its fastest atom's distance to one of its 4 nearest neighbours changes by over 0.3 Å. Any band still running 120 minutes into the search is stopped, and so is any relaxation at 180 minutes.", "Fixed settings of the denser bands in PET-OMat: up to 12 hops that still have no saddle, and may decide the easiest path or the barrier that was asked for, get such bands from two starts, and keep the lower. Those have 7 to 35 images between their ends, whatever number the run has set, and springs of 5 eV/Å². FIRE moves them whole for up to 250 steps, and only then do their top images climb, by BFGS. They are given up 220 minutes into the search, and in this potential the search's other two limits on time are 180 minutes longer than usual.", "Fixed settings of DFT's correction of a hop: it takes up to 10 quasi-Newton steps, which start from the potential's force constants and move no atom over 0.2 Å. They end once the next is predicted to change the energy by under 0.02 eV, or 0.06 after the last that is allowed, and that change is added. A saddle whose first forces reach 0.15 eV/Å (rms) is also tested by a step off it, if any step is left.", "The values leave out spin–orbit coupling.", "The remaining notes are on the crystal's structure and ground state.", "r²SCAN can choose the wrong magnetic order, or give one to a crystal that really has none."], "caution": "Some of these results are doubtful; see the notes after them.", "values": {"barrier_in_all_three_directions_eV": 1.36, "hops_calculated_in_DFT": [{"between": "two Cu sites", "length_Å": 5.36, "direction": "along c", "saddle_above_the_lowest_form_eV": 1.36}], "neighbours_of_the_moving_ion": {"at_the_limiting_saddle": "4 S at 2.24 to 2.59 Å and 2 Co at 2.73 Å", "nearest_other_atom_there": "Sn at 2.88 Å", "nearest_S_there_had_they_not_moved": "2.14 to 2.65 Å", "nearest_S_when_it_is_on_its_lattice_site": "4 at 2.29 Å"}, "size_correction_in_the_barrier_eV": 0.0, "by_the_learned_potential_alone": {"barrier_in_all_three_directions_eV": 1.25, "energies_along_the_limiting_hop_without_size_correction_eV": [0.0, 0.23, 0.72, 1.11, 1.25, 1.23, 1.25, 1.09, 0.7, 0.21, 0.0], "limiting_hop_bows_by_Å": 0.0}}, "structure": {"cell": {"a": 5.382, "c": 10.712}, "sites": [["Cu", "4d", 0, 0.5, 0.25], ["Co", "2a", 0, 0, 0], ["Sn", "2b", 0, 0, 0.5], ["S", "8i", 0.2369, 0.2369, 0.1315]], "relaxed_in": "r²SCAN", "starting_structure": "a measured one from the Crystallography Open Database"}, "ground_state": {"method": "r²SCAN", "program": "dft", "energy_above_hull_meV_per_atom": 0, "magnetic_order": "antiferromagnetic"}, "notes_on_the_results": {"notes": ["For the vacancy, DFT's energy is that of a structure which the potential relaxed and DFT didn't, since DFT's forces on it were already small. The path also needs 1 other kind of hop, with a lower saddle, which this calculation left to the potential.", "The supercell's net moment is 0.0 μB with the vacancy at rest, and 0.0 at the saddle. Each was started from one pattern of spins, and other states of the spins or orbitals, which weren't searched, could shift the barrier.", "On the potential's vacancy and saddle, r²SCAN found forces of 0.06 eV/Å (rms). Relaxing the saddle in r²SCAN moved atoms by up to 0.10 Å. That took 1 step for the saddle.", "Of 3 candidate hops, the potential has a finished band for each. With no correction for the cell's size, it has the limiting hop's top at 1.25 eV. The lowest hops that this calculation left to the potential are one of 3.81 Å along ⟨110⟩, with its top at 0.93 eV; one of 5.38 Å along a, at 1.43 eV.", "The easiest path, which crosses the crystal in the ab plane, takes 0.99 eV, by a calculation that rests partly on structures which only the potential relaxed.", "To the potential this lattice is squeezed, with a mean pressure of 1.5 GPa, which can shift its own values. PET-OMat takes no spins as input, and learned mostly from parallel ones.", "In the supercell the potential has 0.93 eV for the saddle that limits its own easiest path, and on the same structures, with no atom moved, a second potential, MACE-MPA-0, has 0.94 eV.", "The remaining notes are on the crystal's structure and ground state.", "Without a U, the gap in r²SCAN of a compound with moments on an open d shell can be several times too narrow."]}, "run_times": {"this_property": ["The learned potential PET-OMat, relaxations and nudged elastic bands for a vacancy's hops, then single points of the smaller cell in MACE-MPA-0 (63 atoms, at least 3 paths, minima and saddles relaxed again with 319 atoms): 72 s on 16 vCPUs (Intel Xeon).", "The learned potential PET-OMat, finite-difference Hessian to precondition DFT's steps, 2 runs (63 atoms): 41 to 43 s each on 4 vCPUs (AMD EPYC).", "r²SCAN single point, 3 runs (63 atoms, 9 k-points, spin-polarised, charged cell): 51 to 61 s each on 16 vCPUs (AMD EPYC), summing to 2.8 min.", "Together these used 70 vCPU-minutes."]}}